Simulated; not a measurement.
{"series": "CH2* + O* → CH* + OH*, on the clean faces of conductors", "what_changes": "the face", "about": "These values are gathered from the members' own records, and the series may have further members that aren't given here. A pair of members is compared in the methods that have both. The methods disagree on it if two put it in opposite orders, each by more than any stated margin, and it's otherwise too close to tell if one is within that margin. Signs are counted likewise. A percentage is null where the mean size is within the margin. Agreement between methods doesn't show that they're right.", "quantities": [{"quantity": "the reaction's energy, in eV", "methods_and_checks": ["Plane-wave PAW DFT. rev-vdW-DF2 made the structures and vibrations, from starts that learned potentials proposed, and r²SCAN+rVV10, optB88-vdW and RPBE are single points on those structures. optB88-vdW is close kin to rev-vdW-DF2, so their agreement shows little, and RPBE has no dispersion, so it binds large fragments too weakly. A star marks what is adsorbed. Each fragment is alone in its cell on a clean face, where a film that grows is crowded and rough. Energies are electronic, with no zero-point energy unless they say so. Against 9 binding energies of H, O and small molecules on Ru, Rh and Ir, derived from measurements, the mean absolute error was 0.33 eV (29% of the mean size) in rev-vdW-DF2, 0.49 (43%) in r²SCAN+rVV10, 0.33 (29%) in optB88-vdW and 0.29 (25%) in RPBE. In rev-vdW-DF2, all of them were too strong. RPBE's error is mostly that of NH₃ and two alkanes, which it binds too weakly or not at all. In rev-vdW-DF2, 7 differences between them of over 0.2 eV (0.61 on average) were 25% off, and 100% had the right sign. So rev-vdW-DF2 missed our pass mark (0.2 eV and 25%, with differences under 50% off and 85% right in sign). Trends between faces are barely tested. No measured case had a halogen, a precursor or a large ligand, or was on Mo or a compound."], "members": [{"member": "Co(0001)", "rev-vdW-DF2": -0.07, "r²SCAN+rVV10": -0.11, "optB88-vdW": -0.08, "RPBE": -0.07}, {"member": "Cu(111)", "rev-vdW-DF2": -0.15, "r²SCAN+rVV10": -0.14, "optB88-vdW": -0.14, "RPBE": -0.13}, {"member": "Ir(100)", "rev-vdW-DF2": -0.83, "r²SCAN+rVV10": -0.97, "optB88-vdW": -0.72, "RPBE": -0.79}, {"member": "Ir(111)", "rev-vdW-DF2": -0.49, "r²SCAN+rVV10": -0.56, "optB88-vdW": -0.42, "RPBE": -0.47}, {"member": "Ir(211)", "rev-vdW-DF2": -0.11, "r²SCAN+rVV10": -0.19, "optB88-vdW": -0.03, "RPBE": 0.0}, {"member": "Mo(110)", "rev-vdW-DF2": 0.34, "r²SCAN+rVV10": 0.32, "optB88-vdW": 0.35, "RPBE": 0.35}, {"member": "Mo(111)", "rev-vdW-DF2": 0.12, "r²SCAN+rVV10": 0.08, "optB88-vdW": 0.17, "RPBE": 0.05}, {"member": "Mo(321)", "rev-vdW-DF2": 0.09, "r²SCAN+rVV10": 0.15, "optB88-vdW": 0.11, "RPBE": 0.08}, {"member": "Ni(111)", "rev-vdW-DF2": -0.16, "r²SCAN+rVV10": -0.26, "optB88-vdW": -0.17, "RPBE": -0.15}, {"member": "Pt(111)", "rev-vdW-DF2": -0.59, "r²SCAN+rVV10": -0.62, "optB88-vdW": -0.54, "RPBE": -0.63}, {"member": "Rh(100)", "rev-vdW-DF2": -0.8, "r²SCAN+rVV10": -0.79, "optB88-vdW": -0.82, "RPBE": -0.91}, {"member": "Rh(111)", "rev-vdW-DF2": -0.3, "r²SCAN+rVV10": -0.37, "optB88-vdW": -0.3, "RPBE": -0.25}, {"member": "Rh(211)", "rev-vdW-DF2": -0.66, "r²SCAN+rVV10": -0.84, "optB88-vdW": -0.53, "RPBE": -0.43}, {"member": "Ru(0001)", "rev-vdW-DF2": 0.14, "r²SCAN+rVV10": 0.15, "optB88-vdW": 0.12, "RPBE": 0.12}, {"member": "Ru(10-11)", "rev-vdW-DF2": -0.33, "r²SCAN+rVV10": -0.41, "optB88-vdW": -0.31, "RPBE": -0.24}, {"member": "Ru(10-15)", "rev-vdW-DF2": -0.2, "r²SCAN+rVV10": -0.22, "optB88-vdW": -0.19, "RPBE": -0.17}, {"member": "W(110)", "rev-vdW-DF2": 0.4, "r²SCAN+rVV10": 0.33, "optB88-vdW": 0.41, "RPBE": 0.37}], "agreement": {"margin": 0.05, "all methods but RPBE": {"on_each_member's_sign": {"agree": 16, "disagree": 0, "too_close_to_tell": 1}, "on_each_pair's_order": {"agree": 120, "disagree": 2, "too_close_to_tell": 14}}, "all methods": {"on_each_member's_sign": {"agree": 15, "disagree": 0, "too_close_to_tell": 2}, "on_each_pair's_order": {"agree": 118, "disagree": 4, "too_close_to_tell": 14}}, "r²SCAN+rVV10 against rev-vdW-DF2": {"on_each_member's_sign": {"agree": 17, "disagree": 0}, "on_each_pair's_order": {"agree": 121, "disagree": 0, "too_close_to_tell": 15}, "mean_difference": -0.05, "mean_absolute_difference_as_percent_of_the_mean_size": 17.8, "mean_absolute_difference_in_changes_between_members_as_percent_of_their_mean_size": 15.4}, "optB88-vdW against rev-vdW-DF2": {"on_each_member's_sign": {"agree": 16, "disagree": 0, "too_close_to_tell": 1}, "on_each_pair's_order": {"agree": 124, "disagree": 0, "too_close_to_tell": 12}, "mean_difference": 0.03, "mean_absolute_difference_as_percent_of_the_mean_size": 10.9, "mean_absolute_difference_in_changes_between_members_as_percent_of_their_mean_size": 11.4}, "RPBE against rev-vdW-DF2": {"on_each_member's_sign": {"agree": 15, "disagree": 0, "too_close_to_tell": 2}, "on_each_pair's_order": {"agree": 121, "disagree": 1, "too_close_to_tell": 14}, "mean_difference": 0.0194, "mean_absolute_difference_as_percent_of_the_mean_size": 15.4, "mean_absolute_difference_in_changes_between_members_as_percent_of_their_mean_size": 18.8}}}, {"quantity": "the barrier, as the rise from the reactants to the highest of them, the top and the products, in eV", "methods_and_checks": ["Plane-wave PAW DFT. rev-vdW-DF2 made the structures and vibrations, from starts that learned potentials proposed, and r²SCAN+rVV10, optB88-vdW and RPBE are single points on those structures. optB88-vdW is close kin to rev-vdW-DF2, so their agreement shows little, and RPBE has no dispersion, so it binds large fragments too weakly. A star marks what is adsorbed. Each fragment is alone in its cell on a clean face, where a film that grows is crowded and rough. Energies are electronic, with no zero-point energy unless they say so. Against 15 barriers of small molecules on Ru, Rh, Ir and NiAl, derived from measurements (three are those of functionals that match molecular beams, one of them RPBE), the mean absolute error was 0.41 eV (46% of the mean size) in rev-vdW-DF2, 0.50 (55%) in r²SCAN+rVV10, 0.35 (39%) in optB88-vdW and 0.16 (18%) in RPBE. On average rev-vdW-DF2 put the 7 from the gas 0.56 eV (77%) too low, the 5 splittings on the surface 0.29 eV (31%) too low and the 3 recombinations 0.28 eV (22%) too high. In rev-vdW-DF2, 29 differences between them of over 0.2 eV (0.87 on average) were 58% off, and 86% had the right sign. So rev-vdW-DF2 missed our pass mark (0.2 eV and 25%, with differences under 50% off and 85% right in sign). RPBE met it. Trends between faces are barely tested. No measured case had a halogen, a precursor or a large ligand, or was on Mo or a silicide."], "members": [{"member": "Co(0001)", "rev-vdW-DF2": 1.09, "r²SCAN+rVV10": 1.06, "optB88-vdW": 1.14, "RPBE": 1.11}, {"member": "Cu(111)", "rev-vdW-DF2": 1.0, "r²SCAN+rVV10": 1.09, "optB88-vdW": 1.04, "RPBE": 1.01}, {"member": "Ir(100)", "note": "The minimum just before the top, with the reactants side by side, lies 0.11 eV below them apart, so the barrier from there is that much higher.", "rev-vdW-DF2": 0.53, "r²SCAN+rVV10": 0.56, "optB88-vdW": 0.59, "RPBE": 0.61}, {"member": "Ir(111)", "rev-vdW-DF2": 1.3, "r²SCAN+rVV10": 1.45, "optB88-vdW": 1.36, "RPBE": 1.26}, {"member": "Ir(211)", "rev-vdW-DF2": 1.61, "r²SCAN+rVV10": 1.68, "optB88-vdW": 1.72, "RPBE": 1.91}, {"member": "Mo(110)", "rev-vdW-DF2": 1.12, "r²SCAN+rVV10": 1.19, "optB88-vdW": 1.17, "RPBE": 1.16}, {"member": "Mo(111)", "rev-vdW-DF2": 0.68, "r²SCAN+rVV10": 0.7, "optB88-vdW": 0.79, "RPBE": 0.7}, {"member": "Mo(321)", "rev-vdW-DF2": 0.95, "r²SCAN+rVV10": 1.07, "optB88-vdW": 1.03, "RPBE": 1.01}, {"member": "Ni(111)", "rev-vdW-DF2": 1.18, "r²SCAN+rVV10": 1.17, "optB88-vdW": 1.22, "RPBE": 1.2}, {"member": "Pt(111)", "rev-vdW-DF2": 1.37, "r²SCAN+rVV10": 1.48, "optB88-vdW": 1.43, "RPBE": 1.39}, {"member": "Rh(100)", "rev-vdW-DF2": 0.83, "r²SCAN+rVV10": 1.0, "optB88-vdW": 0.76, "RPBE": 0.73}, {"member": "Rh(211)", "rev-vdW-DF2": 0.91, "r²SCAN+rVV10": 0.83, "optB88-vdW": 1.06, "RPBE": 1.25}, {"member": "Ru(0001)", "rev-vdW-DF2": 1.29, "r²SCAN+rVV10": 1.4, "optB88-vdW": 1.33, "RPBE": 1.29}, {"member": "Ru(10-11)", "rev-vdW-DF2": 1.05, "r²SCAN+rVV10": 1.13, "optB88-vdW": 1.06, "RPBE": 1.11}, {"member": "Ru(10-15)", "rev-vdW-DF2": 1.34, "r²SCAN+rVV10": 1.49, "optB88-vdW": 1.33, "RPBE": 1.45}, {"member": "W(110)", "rev-vdW-DF2": 1.19, "r²SCAN+rVV10": 1.24, "optB88-vdW": 1.24, "RPBE": 1.21}], "agreement": {"margin": 0.05, "all methods but RPBE": {"on_each_member's_sign": {"agree": 16, "disagree": 0}, "on_each_pair's_order": {"agree": 99, "disagree": 2, "too_close_to_tell": 19}}, "all methods": {"on_each_member's_sign": {"agree": 16, "disagree": 0}, "on_each_pair's_order": {"agree": 91, "disagree": 8, "too_close_to_tell": 21}}, "r²SCAN+rVV10 against rev-vdW-DF2": {"on_each_member's_sign": {"agree": 16, "disagree": 0}, "on_each_pair's_order": {"agree": 103, "disagree": 1, "too_close_to_tell": 16}, "mean_difference": 0.0687, "mean_absolute_difference_as_percent_of_the_mean_size": 7.7, "mean_absolute_difference_in_changes_between_members_as_percent_of_their_mean_size": 25.4}, "optB88-vdW against rev-vdW-DF2": {"on_each_member's_sign": {"agree": 16, "disagree": 0}, "on_each_pair's_order": {"agree": 105, "disagree": 0, "too_close_to_tell": 15}, "mean_difference": 0.0519, "mean_absolute_difference_as_percent_of_the_mean_size": 5.7, "mean_absolute_difference_in_changes_between_members_as_percent_of_their_mean_size": 17.3}, "RPBE against rev-vdW-DF2": {"on_each_member's_sign": {"agree": 16, "disagree": 0}, "on_each_pair's_order": {"agree": 97, "disagree": 4, "too_close_to_tell": 19}, "mean_difference": 0.06, "mean_absolute_difference_as_percent_of_the_mean_size": 7.1, "mean_absolute_difference_in_changes_between_members_as_percent_of_their_mean_size": 35.2}}}]}